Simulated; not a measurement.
{"formula": "Cu2SnS3", "space_group": "Cc", "property": "the optical frequencies, with the atoms that move in each", "method": {"name": "lattice dynamics at Γ, starting from the crystal as relaxed in revPBE+D3", "program": "our DFT code", "run_in": "revPBE+D3", "as_run": ["Our DFT code calculated the vibrations at Γ by perturbation theory in revPBE+D3, for the relaxed crystal."], "in_general": "The harmonic frequencies at the zone centre of the primitive cell are calculated in the ground state's own method and magnetic order, for a metal or an insulator. They leave out the longitudinal shift, anharmonicity and the rest of the zone, so they can't show that a crystal is stable. Against 15 or more crystals' measurements, r²SCAN's and HSE06's highest frequency was typically 2 or 3% off, more if soft. Our DFT code gives the force constants, or VASP the forces on displaced atoms, from which our own scripts take them. The scripts impose the crystal's symmetry and the acoustic sum rule, and find the modes."}, "notes": ["Our DFT code calculated the vibrations at Γ by perturbation theory in revPBE+D3, for the relaxed crystal."], "structure": {"cell": {"a": 6.579, "b": 11.391, "c": 6.599, "beta": 109.71}, "sites": [["Cu", "4a", 0, 0.0808, 0], ["Cu", "4a", 0.0094, 0.2495, 0.4994], ["Sn", "4a", 0.022, 0.4065, 0.0188], ["S", "4a", 0.3694, 0.0911, 0.1161], ["S", "4a", 0.3744, 0.2632, 0.6363], ["S", "4a", 0.4108, 0.4146, 0.1368]], "relaxed_in": "revPBE+D3", "starting_structure": "a measured one from the Crystallography Open Database"}, "values": {"lowest_optical_vibration_at_Γ_in_cm⁻¹": 48, "highest_vibration_at_Γ_without_the_longitudinal_shift_in_cm⁻¹": 360}, "notes_on_the_results": {"notes": ["Optical vibrations at Γ in cm⁻¹, each with the element that has the largest share of its kinetic energy: 48 (48% Cu), 52 (48% Cu), 57 (72% Cu), 66 (57% Cu), 70 (46% Cu), 75 (57% Cu), 85 (57% Cu), 86 (55% Cu), 90 (50% Cu), 91 (50% Cu), 142 (52% Cu), 143 (76% Cu), 156 (84% Cu), 160 (85% Cu), 160 (91% Cu), 252 (76% S), 255 (76% S), 259 (73% S), 269 (77% S), 273 (80% S), 283 (95% S), 290 (91% S), 294 (82% S), 295 (94% S), 299 (92% S), 302 (80% S), 305 (86% S), 307 (86% S), 322 (96% S), 338 (85% S), 341 (87% S), 356 (80% S), 360 (81% S).", "Each element's frequency in cm⁻¹, if one of its atoms moved in every primitive cell, all in step, with the other atoms held, as a root mean square over sites and directions: Cu 144, Sn 163 and S 279. The root mean square of all the frequencies at Γ, with the three acoustic ones as zero, is 224 cm⁻¹."]}, "run_times": {"this_calculation": ["Our DFT code, revPBE+D3 DFPT Γ-point phonons with their ground state (12 atoms, 448 k-points): 12 min on 16 vCPUs (AMD EPYC)."]}}